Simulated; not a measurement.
{"formula": "Pd(NO3)2", "space_group": "P2_1/c", "property": "surface energy and band edges", "of": {"face": "(0 0 1)", "termination": "O, with O at 0.83 Å beneath it as cut"}, "method": {"name": "r²SCAN+rVV10 on a slab, with HSE06 for the band edges that are marked so", "program": "dft", "known_error": "In our tests on ten faces, ionisation energies were on average 0.4 eV off in HSE06 and 0.8 in r²SCAN, and up to 1.1 and 1.7 too low (MgO), and seven faces' affinities 0.3 and 0.4 eV off on average, and up to 0.9 and 1.2; the surface energy is untested."}, "notes": ["Layers, chains or molecules can stay where the learned potential left them, with forces under the limit, so the outer atoms' moves are unsure.", "The cut isn't flat, but goes round some atoms.", "The cut breaks 7.3 Pd–O (2.02 Å) bonds per nm², for the two new faces together.", "The slab is bare and stoichiometric. A learned potential (PET-OMat) chose its cut and starting positions, from which r²SCAN+rVV10 relaxed it, with its middle held. A reconstruction may have been missed.", "The remaining notes are on the crystal's structure and ground state.", "In our tests on compounds of Rh, Ir, Pd, Pt or Au with oxygen or a halogen, the gap in r²SCAN+rVV10 was typically 30 to 50% narrower than HSE06's, which may itself be too wide."], "caution": "Some of these results are doubtful; see the notes after them.", "values": {"surface_energy_J_per_m2": 0.35, "ionisation_energy_eV": 7.04, "electron_affinity_eV": 5.2, "ionisation_energy_hse06_eV": 8.17, "electron_affinity_hse06_eV": 4.62, "gap_at_face_eV": 1.84, "tensile_surface_stress_averaged_over_directions_N_per_m": 0.2, "outer_atoms_move_out_from_slab_middle_A": {"O": -0.52}}, "structure": {"cell": {"a": 4.61, "b": 5.93, "c": 8.138, "beta": 108.53}, "sites": [["Pd", "2a", 0, 0, 0], ["N", "4e", 0.2939, 0.1848, 0.328], ["O", "4e", 0.031, 0.1935, 0.2099], ["O", "4e", 0.3315, 0.1919, 0.9614], ["O", "4e", 0.5015, 0.0684, 0.3171]], "relaxed_in": "r²SCAN+rVV10", "starting_structure": "a calculated one from the Materials Project", "slab": {"atoms": 54, "thickness_A": 23.1, "surface_cell": {"a": 5.93, "b": 4.61, "gamma": 90.0}}}, "ground_state": {"method": "r²SCAN+rVV10", "program": "dft", "energy_above_hull_meV_per_atom": 0, "magnetic_order": "none"}, "notes_on_the_results": {"notes": ["Relaxing moves O atoms by up to 2.6 Å, so the values are of a face that has rearranged, and may no longer end as it was cut."]}, "run_times": {"this_property": ["The learned potential PET-OMat, first guess at the structure, which DFT may not use (18 atoms): 16 s on 4 vCPUs (AMD EPYC).", "The learned potential PET-OMat, screening and relaxations of candidate slabs, 3 runs (at most 128 atoms): from 2.9 min (1 face) to 8.6 min (13 faces) on 16 vCPUs (Intel Xeon), summing to 14 min.", "r²SCAN+rVV10 relaxation in a fixed cell, 6 runs (cell with vacuum): from 20 s (90 atoms, 6 k-points, 2 steps) to 76 s (90 atoms, 9 k-points, 7 steps) on 16 vCPUs (AMD EPYC), summing to 4.2 min.", "r²SCAN+rVV10 single point, 8 runs (cell with vacuum): from 15 s (54 atoms, 6 k-points) to 38 s (90 atoms, 12 k-points) on 16 vCPUs (AMD EPYC), summing to 3.4 min.", "r²SCAN+rVV10 single point, 4 runs: from 9 s (18 atoms, 72 k-points) to 22 s (36 atoms, 9 k-points, cell with vacuum) on 4 vCPUs (AMD EPYC), summing to 53 s.", "r²SCAN+rVV10 single point with band energies, 3 runs (cell with vacuum): from 58 s to 99 s (both of those: 90 atoms, 12 k-points, bands at 22 k-points) on 16 vCPUs (AMD EPYC), summing to 3.8 min.", "r²SCAN+rVV10 single point with band energies, 2 runs (18 atoms, bands at 1 k-point): 7 s (54 k-points) and 7 s (36 k-points) on 4 vCPUs (AMD EPYC).", "HSE06 single point with band energies (18 atoms, 54 k-points, bands at 1 k-point): 30 s on 16 vCPUs (AMD EPYC).", "HSE06 single point, 3 runs (cell with vacuum): from 4.8 min (36 atoms, 9 k-points) to 15 min (54 atoms, 6 k-points) on 16 vCPUs (AMD EPYC), summing to 32 min.", "Together these used 15 vCPU-hours.", "These runs were for 3 cuts of its faces together."]}}